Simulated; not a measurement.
{"formula": "Y2Au3Zn4Al", "space_group": "P-4m2", "property": "electric field gradients and quadrupole couplings", "method": {"name": "r²SCAN", "program": "dft", "known_error": "These runs use's own PAW data, which differ from the ground state's."}, "notes": ["The gradients are for atoms at rest. Vzz is the tensor's principal value of largest size. A coupling is the size of eQVzz/h, for the isotope's tabulated quadrupole moment Q (Stone, IAEA, INDC(NDS)-0833, 2021). A site's number counts its element's sites in the structure's order.", "Spin–orbit coupling is left out, which can move the gradients at and beside Au. In our tests it moved some heavy elements' by next to nothing, and Bi's in Bi₂Se₃ by over half."], "caution": "Some of these results are doubtful; see the notes after them.", "structure": {"cell": {"a": 4.013, "c": 11.712}, "sites": [["Y", "2g", 0, 0.5, 0.2439], ["Au", "1a", 0, 0, 0], ["Au", "2g", 0, 0.5, 0.6459], ["Zn", "1c", 0.5, 0.5, 0.5], ["Zn", "1d", 0, 0, 0.5], ["Zn", "2g", 0, 0.5, 0.8609], ["Al", "1b", 0.5, 0.5, 0]], "relaxed_in": "r²SCAN", "starting_structure": "a calculated one from the Alexandria database"}, "values": {"sites": {"Y": {"Vzz_1e21_V_per_m2": 5.42, "asymmetry": 0.19}, "Au1": {"Vzz_1e21_V_per_m2": -11.1, "asymmetry": 0.0, "Vzz_axis": "along c", "isotope": "197Au", "quadrupole_coupling_size_MHz": 147, "highest_NQR_line_MHz": 73.6}, "Au2": {"Vzz_1e21_V_per_m2": -16.6, "asymmetry": 0.14, "Vzz_axis": "along c (towards a neighbouring Zn)", "isotope": "197Au", "quadrupole_coupling_size_MHz": 220, "highest_NQR_line_MHz": 110}, "Zn1": {"Vzz_1e21_V_per_m2": -3.13, "asymmetry": 0.0, "isotope": "67Zn", "quadrupole_coupling_size_MHz": 9.23, "highest_NQR_line_MHz": 2.77}, "Zn2": {"Vzz_1e21_V_per_m2": -2.64, "asymmetry": 0.0, "isotope": "67Zn", "quadrupole_coupling_size_MHz": 7.79, "highest_NQR_line_MHz": 2.34}, "Zn3": {"Vzz_1e21_V_per_m2": -2.21, "asymmetry": 0.74, "isotope": "67Zn", "quadrupole_coupling_size_MHz": 6.53, "highest_NQR_line_MHz": 1.8}, "Al": {"Vzz_1e21_V_per_m2": -1.18, "asymmetry": 0.0, "isotope": "27Al", "quadrupole_coupling_size_MHz": 4.19, "highest_NQR_line_MHz": 1.26}}}, "ground_state": {"method": "r²SCAN", "program": "dft", "energy_above_hull_meV_per_atom": 42, "magnetic_order": "none"}, "notes_on_the_results": {"notes": ["By Löwdin's projections in the DFT code, Au1's d orbitals hold 9.65 electrons, and dxy + dx²−y² − (dxz + dyz)/2 − dz² is −0.03, with z along the axis of Vzz; Au2's d orbitals hold 9.69 electrons, and dxy + dx²−y² − (dxz + dyz)/2 − dz² is +0.01, with z along the axis of Vzz. These counts move charge from anions to cations, so they compare only between sites with like neighbours, and to about 0.03 electron. A positive imbalance makes Vzz more positive, but uneven p orbitals, which aren't counted, often outweigh it.", "The gradient at Au1 and Au2 is less sure than the known error says. Those of linear gold(I) were 11 to 38% too small, and those of square-planar gold(III) up to 1.9 mm/s off, most of all where the measured one is near zero.", "At Y, Zn1, Zn2, Zn3 and Al, a coarser mesh of k-points may change the gradient by up to a quarter, or by 0.04 × 10²¹ V/m² where it is small."]}, "run_times": {"this_property": ["r²SCAN single point with electric field gradients (10 atoms, 2,000 k-points): 2.4 min on 4 vCPUs (Intel Xeon).", "r²SCAN single point with electric field gradients on a coarser k-mesh as a check (10 atoms, 968 k-points): 2.0 min on 4 vCPUs (Intel Xeon).", "r²SCAN single point (10 atoms, 432 k-points): 40 s on 4 vCPUs (AMD EPYC).", "Together these used 20 vCPU-minutes."]}}